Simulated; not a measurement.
{"formula": "Cs2BaNp2S7", "space_group": "I4/mmm", "property": "electric field gradients and quadrupole couplings", "method": {"name": "r²SCAN+rVV10", "program": "dft", "known_error": "In our tests on 74 crystals, none a known magnet or with a U, 83 quadrupole couplings lay typically 10% from the measured ones, but small ones can be far off, and in four salts with nearly degenerate d orbitals Fe's Mössbauer splittings were mostly 1.6 to 3 times too large."}, "notes": ["The gradients are for atoms at rest. Vzz is the tensor's principal value of largest size. A coupling is the size of eQVzz/h, for the isotope's tabulated quadrupole moment Q (Stone, IAEA, INDC(NDS)-0833, 2021). A site's number counts its element's sites in the structure's order.", "Spin–orbit coupling is left out, which can move the gradients at and beside Np. In our tests it moved some heavy elements' by next to nothing, and Bi's in Bi₂Se₃ by over half.", "The remaining notes are on the crystal's structure and ground state.", "A partly filled 5f shell has several states in r²SCAN, and a calculation can end in one that is up to 0.1 eV per atom above the lowest, with another gap and another ranking of the magnetic orders.", "The ground state's moments on neptunium are the spins alone, without the orbital moments that spin–orbit coupling brings. The real moments on neptunium, and their order, may be quite different, or they may vanish.", "r²SCAN puts the filled 5f levels of neptunium too high and the empty ones too low, so the real gap may be much wider than r²SCAN's.", "With spin–orbit coupling a gap in r²SCAN+rVV10 is usually too narrow, so it needn't be nearer the real one than the gap without.", "r²SCAN+rVV10 can choose the wrong magnetic order, or give one to a crystal that really has none."], "caution": "The crystal's structure or ground state is in some doubt; see the notes after the results.", "structure": {"cell": {"a": 5.23, "c": 27.024}, "sites": [["Cs", "4e", 0, 0, 0.1836], ["Ba", "2a", 0, 0, 0], ["Np", "4e", 0, 0, 0.4052], ["S", "2b", 0, 0, 0.5], ["S", "4e", 0, 0, 0.3148], ["S", "8g", 0, 0.5, 0.0854]], "relaxed_in": "r²SCAN+rVV10", "starting_structure": "a calculated one from the Alexandria database"}, "values": {"sites": {"Cs": {"Vzz_1e21_V_per_m2": 0.95, "asymmetry": 0.25, "isotope": "133Cs", "quadrupole_coupling_size_MHz": 0.079, "highest_NQR_line_MHz": 0.017}, "Ba": {"Vzz_1e21_V_per_m2": -1.71, "asymmetry": 0.22, "isotope": "137Ba", "quadrupole_coupling_size_MHz": 9.74, "highest_NQR_line_MHz": 4.91}, "Np": {"Vzz_1e21_V_per_m2": null}, "S1": {"Vzz_1e21_V_per_m2": 3.75, "asymmetry": 0.0, "Vzz_axis": "towards a neighbouring Np", "isotope": "33S", "quadrupole_coupling_size_MHz": 6.29, "highest_NQR_line_MHz": 3.15}, "S2": {"Vzz_1e21_V_per_m2": -0.94, "asymmetry": 0.57, "Vzz_axis": "at 49° to its shortest bond (to Np)", "isotope": "33S", "quadrupole_coupling_size_MHz": 1.58, "highest_NQR_line_MHz": 0.83}, "S3": {"Vzz_1e21_V_per_m2": 1.26, "asymmetry": 0.23, "isotope": "33S", "quadrupole_coupling_size_MHz": 2.12, "highest_NQR_line_MHz": 1.07}}}, "ground_state": {"method": "r²SCAN+rVV10", "program": "dft", "energy_above_hull_meV_per_atom": 70, "magnetic_order": "antiferromagnetic"}, "notes_on_the_results": {"notes": ["In 10²¹ V/m², Vzz comes out as +9.95 (asymmetry 0.05) at Np. That isn't given as a value, since the f shell may be partly filled, and this calculation can't be relied on for which of its orbitals are filled.", "By Löwdin's projections, S1's p orbital along the axis of Vzz holds 1.34 electrons, and the two across it 1.54 each on average; S2's p orbital along the axis of Vzz holds 1.49 electrons, and the two across it 1.48 each on average; S3's p orbital along the axis of Vzz holds 1.54 electrons, and the two across it 1.51 each on average. These counts move charge from anions to cations, so they compare only between sites with like neighbours, and to about 0.03 electron. In our tests such counts followed large changes of a gradient, but not always those of about 10%.", "The gradients are those of the magnetic state, whose order, uneven filling of the orbitals or slight distortion can give a site a gradient or an asymmetry that the structure's symmetry forbids. Where it makes a site's atoms differ, the largest is given. Vzz runs from ±0.97 to 1.26 at S3. An NQR line leaves out the hyperfine field of that order, which would split it.", "The remaining notes are on the crystal's structure and ground state.", "In its magnetic order, a distortion strains the crystal by up to 0.5% and shifts atoms by up to 0.02 Å, which is averaged out in the structure that is given."]}, "run_times": {"this_property": ["r²SCAN+rVV10 single point with electric field gradients (24 atoms, 60 k-points, spin-polarised): 3.2 min on 16 vCPUs (Intel Xeon).", "r²SCAN+rVV10 single point (24 atoms, 60 k-points, spin-polarised): 2.6 min on 16 vCPUs (Intel Xeon).", "Together these used 93 vCPU-minutes."]}}